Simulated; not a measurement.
{"formula": "NaLa5Se8", "space_group": "I-4", "property": "Bader charges", "method": {"name": "r²SCAN+rVV10, with Bader's analysis of the density", "program": "our DFT code", "known_error": "In our tests on over 100 crystals, our DFT code's and VASP's mean charges of an element differed by 0.01 e in the median, and by about 0.3 e at most, in perchlorates, where our DFT code's match a calculation with all the electrons."}, "notes": ["A Bader charge is not an oxidation state: in a salt it's usually smaller, and in an alloy it also counts how the atoms share the space.", "Our own script averages the atoms' charges, and gives any maximum of the density on a bond between two like atoms of a non-metal or metalloid to those atoms.", "The remaining notes are on the crystal's structure and ground state.", "The gap in r²SCAN+rVV10 is typically 20 to 30% too narrow, by our tests."], "structure": {"cell": {"a": 9.046, "c": 9.065}, "sites": [["Na", "2a", 0, 0, 0], ["La", "2c", 0, 0.5, 0.25], ["La", "8g", 0.1294, 0.2522, 0.6291], ["Se", "8g", 0.0736, 0.3246, 0.9522], ["Se", "8g", 0.0755, 0.1791, 0.3095]], "relaxed_in": "r²SCAN+rVV10", "starting_structure": "a calculated one, made by putting other elements into a structure from the Materials Project or the Crystallography Open Database and relaxing it with the learned potential PET-OMat"}, "values": {"mean_charges_e": {"Na": 0.86, "La": 1.82, "Se": -1.25}, "mean_basin_volumes_Å3": {"Na": 9.7, "La": 21.3, "Se": 31.8}}, "ground_state": {"method": "r²SCAN+rVV10", "program": "our DFT code", "energy_above_hull_meV_per_atom": 0, "magnetic_order": "none"}, "run_times": {"this_property": ["Our DFT code, r²SCAN+rVV10 single point with Bader charges (14 atoms, 96 k-points): 67 s on 4 vCPUs (Intel Xeon)."]}}